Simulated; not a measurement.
{"material": "amorphous Si₉₀Sr₁₀ oxide", "family": "silicate glasses and oxynitrides", "design": {"base": "Si", "second": "Sr", "second_percent": 10, "third": null, "third_percent": 0, "fourth": null, "fourth_percent": 0, "nitrogen": 0}, "nominal_atomic_percent": {"O": 65.52, "Si": 31.03, "Sr": 3.45}, "method": "One cell of this glass, which learned potentials quenched from the melt and DFT then relaxed. One cell's values scatter about the glass's. Springs kept the hot anions from pairing. So fast a quench leaves more disorder than a real glass has, and the composition may really crystallise or unmix. VASP then calculated the cells in r²SCAN+rVV10 at one k-point, without spin. A cell counts as relaxed if no force is over 0.15 eV/Å. A learned potential proposes how the ions follow a strain or a field, and directions in which it slides are pinned. That can leave one cell's modulus a fifth too high. The moduli are Voigt's averages, an upper bound. Neighbours are counted within 1.32 times the cation's usual distance to its three nearest anions, and their means are over the cations. The mean bond length averages each kind of bond's median. The formation energy is from the elements' crystals and molecules, whose runs had their own cutoff and k-meshes, with no correction. The electrons' responses are plain r²SCAN's. The spectrum is of independent electrons on a finer mesh, with the empty bands raised by HSE06's shift. Tauc's line is fitted where α is 30,000 to 200,000 per cm, and no gap is given where it ends well below the cells' lowest transitions. The index is at 633 nm, from ε∞ in a finite field, with that spectrum's dispersion.", "check_against_measurements": {"summary": "Against measurements on dense films and bulk glasses of oxides and oxynitrides, this method's mean error, and its root-mean-square error in a change, were: density 1% low and 5% (45 cases); Young's modulus 18% low and 21% (29 cases); index 1% high and 3% (34 cases); dielectric constant κ 3% low and 37% (76 cases); Tauc gap 13% low and 23% (31 cases, and 1 with no value). Over amorphous materials of all sorts, they were 1% high and 2% for 50 bond lengths, and 1% high and 13% for 53 coordination numbers. No formation energy or thermal conductivity was compared.", "properties": {"density": {"bar": "met", "least_change_taken_as_resolved": "12%"}, "Young's modulus": {"bar": "missed, with an error in a change of 21% (23% among films), against a bar of 11% and 64% for predicting no change", "least_change_taken_as_resolved": "26%"}, "refractive index": {"bar": "missed, with an error in a change of 4.1% among films, against a bar of 3.5% and 19% for predicting no change", "least_change_taken_as_resolved": "7%"}, "dielectric constant κ": {"bar": "missed, with an error in a change of 37% (45% among films), against a bar of 15% and 90% for predicting no change", "least_change_taken_as_resolved": "45%"}, "Tauc gap": {"bar": "missed, with an error in a change of 23%, against a bar of 9% and 39% for predicting no change", "least_change_taken_as_resolved": "26%"}, "mean bond length": {"bar": "missed, with an error in a change of 2.7% among films, against a bar of 2% and 22% for predicting no change", "least_change_taken_as_resolved": "4%"}, "mean coordination number": {"bar": "missed, with an error in a change of 13% (15% among films), against a bar of 10% and 69% for predicting no change", "least_change_taken_as_resolved": "17%"}}}, "atoms_in_the_cell": {"O": 65, "Si": 31, "Sr": 3}, "density_g_per_cm3": 2.438, "youngs_modulus_gpa": 74.628, "mean_coordination": 4.176, "mean_bond_length_angstrom": 1.746, "formation_energy_ev_per_atom": -2.995, "bulk_modulus_gpa": 48.778, "shear_modulus_gpa": 29.971, "failures": [], "structure_from_the_learned_potential": {"cubic_cell_side_angstrom": 11.424, "positions_angstrom": {"O": [[2.067, 10.906, 6.579], [6.824, 0.22, 1.762], [0.85, 0.196, 1.91], [8.898, 5.91, 8.681], [4.082, 0.934, 6.134], [7.904, 6.775, 5.813], [2.462, 3.147, 10.28], [1.127, 2.635, 1.059], [5.91, 0.046, 4.264], [4.255, 9.881, 5.503], [3.411, 3.894, 1.312], [8.513, 11.089, 3.773], [7.337, 4.485, 6.948], [6.968, 3.306, 10.418], [6.192, 2.259, 8.296], [2.727, 6.746, 1.543], [4.954, 10.421, 0.398], [10.436, 7.95, 7.865], [0.514, 6.404, 4.852], [6.004, 2.658, 5.712], [0.298, 11.127, 8.629], [6.783, 0.629, 10.526], [9.637, 10.438, 10.133], [1.706, 8.696, 5.405], [2.299, 10.777, 3.931], [9.502, 8.83, 4.792], [4.689, 7.955, 10.9], [3.082, 1.043, 8.626], [6.222, 11.227, 6.924], [11.315, 6.099, 9.68], [7.361, 7.99, 3.522], [8.339, 2.185, 6.768], [7.401, 2.04, 3.538], [9.586, 4.953, 5.323], [6.383, 6.977, 9.099], [8.939, 11.089, 6.946], [7.202, 4.549, 4.346], [7.511, 9.757, 8.693], [11.171, 0.916, 11.02], [2.386, 0.727, 11.2], [7.421, 9.748, 11.398], [5.067, 5.3, 10.585], [9.711, 1.344, 8.853], [0.913, 1.548, 4.224], [1.822, 2.156, 6.684], [10.195, 5.802, 0.789], [3.097, 7.066, 4.067], [11.247, 5.495, 7.278], [0.612, 7.609, 0.228], [2.627, 9.207, 0.783], [6.115, 4.106, 1.233], [4.837, 5.719, 2.7], [3.667, 6.604, 8.806], [7.577, 5.754, 11.05], [4.675, 8.326, 2.111], [7.298, 9.161, 6.056], [1.324, 5.082, 11.412], [10.747, 1.501, 6.313], [4.675, 1.951, 10.462], [8.643, 7.94, 10.25], [1.058, 8.173, 2.852], [5.023, 3.229, 3.375], [11.082, 10.684, 4.11], [0.471, 3.841, 5.373], [9.779, 9.372, 2.112]], "Si": [[6.189, 1.999, 9.901], [6.472, 11.009, 0.334], [0.58, 2.258, 5.63], [4.249, 8.983, 0.652], [2.088, 3.737, 0.39], [2.663, 10.029, 5.317], [3.145, 1.639, 10.113], [3.9, 6.996, 2.645], [10.403, 6.484, 8.364], [0.995, 1.078, 0.578], [10.647, 0.204, 9.647], [4.776, 4.218, 2.126], [1.543, 7.52, 4.265], [7.186, 0.441, 3.323], [0.906, 0.09, 3.505], [6.416, 3.128, 4.212], [1.685, 7.993, 1.334], [5.183, 11.24, 5.678], [6.931, 2.908, 7.013], [7.994, 5.204, 5.621], [9.471, 1.195, 7.268], [11.128, 5.229, 5.664], [8.342, 9.532, 10.067], [7.512, 10.274, 7.167], [9.688, 9.943, 3.552], [0.004, 6.115, 11.336], [2.761, 0.894, 7.059], [4.884, 6.758, 9.783], [7.855, 6.632, 9.679], [7.965, 8.162, 4.949], [6.421, 4.618, 11.168]], "Sr": [[8.566, 7.462, 1.525], [1.982, 5.102, 8.728], [11.153, 9.78, 6.744]]}}, "structure_relaxed_by_dft": {"cubic_cell_side_angstrom": 11.397, "positions_angstrom": {"O": [[2.065, 10.88, 6.573], [6.804, 0.196, 1.765], [0.88, 0.21, 1.93], [8.863, 5.841, 8.707], [4.08, 0.931, 6.13], [7.9, 6.758, 5.778], [2.457, 3.149, 10.241], [1.08, 2.657, 1.03], [5.906, 0.039, 4.27], [4.27, 9.835, 5.539], [3.361, 3.9, 1.314], [8.51, 11.076, 3.765], [7.338, 4.468, 6.914], [6.978, 3.325, 10.37], [6.185, 2.255, 8.273], [2.702, 6.758, 1.524], [4.936, 10.419, 0.361], [10.261, 7.936, 7.796], [0.508, 6.381, 4.821], [5.99, 2.64, 5.696], [0.302, 11.098, 8.591], [6.792, 0.638, 10.505], [9.628, 10.388, 10.109], [1.732, 8.643, 5.43], [2.324, 10.705, 3.933], [9.484, 8.81, 4.771], [4.659, 7.945, 10.869], [3.111, 1.013, 8.634], [6.231, 11.21, 6.928], [11.299, 6.164, 9.617], [7.327, 7.996, 3.497], [8.331, 2.16, 6.739], [7.354, 2.046, 3.502], [9.553, 4.928, 5.241], [6.364, 6.941, 9.097], [8.938, 11.042, 6.945], [7.148, 4.549, 4.313], [7.492, 9.708, 8.68], [11.157, 0.874, 11.007], [2.406, 0.751, 11.209], [7.406, 9.713, 11.372], [5.035, 5.285, 10.587], [9.69, 1.335, 8.849], [0.978, 1.529, 4.251], [1.832, 2.164, 6.721], [10.155, 5.776, 0.738], [3.099, 7.026, 4.049], [11.168, 5.498, 7.239], [0.573, 7.627, 0.237], [2.6, 9.222, 0.77], [6.067, 4.012, 1.225], [4.84, 5.721, 2.63], [3.652, 6.577, 8.769], [7.53, 5.753, 11.083], [4.648, 8.341, 2.099], [7.279, 9.14, 6.037], [1.314, 5.101, 11.33], [10.748, 1.485, 6.313], [4.688, 1.977, 10.456], [8.636, 7.897, 10.24], [1.058, 8.179, 2.863], [4.956, 3.235, 3.391], [11.076, 10.66, 4.121], [0.476, 3.828, 5.376], [9.791, 9.359, 2.096]], "Si": [[6.197, 2.007, 9.876], [6.463, 10.981, 0.327], [0.608, 2.248, 5.641], [4.221, 8.988, 0.634], [2.056, 3.753, 0.367], [2.68, 9.983, 5.337], [3.16, 1.648, 10.106], [3.893, 6.993, 2.617], [10.329, 6.477, 8.328], [1.0, 1.084, 0.592], [10.631, 0.186, 9.629], [4.734, 4.199, 2.116], [1.551, 7.497, 4.26], [7.172, 0.44, 3.318], [0.943, 0.077, 3.52], [6.369, 3.123, 4.193], [1.657, 8.012, 1.331], [5.185, 11.209, 5.687], [6.929, 2.891, 6.987], [7.968, 5.187, 5.575], [9.466, 1.179, 7.258], [11.084, 5.211, 5.628], [8.332, 9.486, 10.046], [7.508, 10.237, 7.159], [9.683, 9.931, 3.54], [11.39, 6.133, 11.272], [2.767, 0.887, 7.071], [4.855, 6.736, 9.768], [7.827, 6.59, 9.692], [7.945, 8.149, 4.926], [6.391, 4.596, 11.164]], "Sr": [[8.562, 7.451, 1.525], [1.961, 5.076, 8.659], [11.134, 9.734, 6.725]]}}, "run_times": ["melt and quench on the learned potential PET-MAD-S 1.6, 3 runs (99 atoms): 7,955 to 8,727 s each on 4 vCPUs (AMD EPYC).", "r²SCAN+rVV10 relaxation in VASP, 6 runs (99 to 101 atoms): 446 to 952 s each on 16 vCPUs (AMD EPYC, Intel Xeon).", "r²SCAN response to a field in VASP, 4 runs (99 to 101 atoms): 874 to 2,498 s each on 16 vCPUs (AMD EPYC, Intel Xeon).", "r²SCAN response to a field in VASP (again, by damped steps, as the Born charges had missed their sum rule), 3 runs (99 to 101 atoms): 1,184 to 2,813 s each on 16 vCPUs (AMD EPYC, Intel Xeon).", "r²SCAN+rVV10 force constants in VASP, 4 runs (99 to 101 atoms): 388 to 1,274 s each on 16 vCPUs (AMD EPYC, Intel Xeon).", "r²SCAN+rVV10 elastic constants in VASP, 6 runs (99 to 101 atoms): 616 to 2,076 s each on 16 vCPUs (AMD EPYC, Intel Xeon).", "HSE06 levels in VASP, 4 runs (99 to 101 atoms): 151 to 203 s each on 16 vCPUs (AMD EPYC, Intel Xeon).", "r²SCAN optical spectrum in VASP, 4 runs (99 to 101 atoms): 432 to 809 s each on 16 vCPUs (AMD EPYC, Intel Xeon).", "melt and quench on the learned potential PET-MAD-S 1.6 (with VASP's single points, to correct its pressure), 3 runs (101 atoms): 6,397 to 6,821 s each on 4 vCPUs (AMD EPYC)."]}